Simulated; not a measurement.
{"formula": "La6RhZn2", "space_group": "P-62m", "property": "Bader charges", "method": {"name": "r²SCAN, with Bader's analysis of the density", "program": "our DFT code", "known_error": "In our tests on over 100 crystals, our DFT code's and VASP's mean charges of an element differed by 0.01 e in the median, and by about 0.3 e at most, in perchlorates, where our DFT code's match a calculation with all the electrons."}, "notes": ["A Bader charge is not an oxidation state: in a salt it's usually smaller, and in an alloy it also counts how the atoms share the space.", "Our own script averages the atoms' charges, and gives any maximum of the density on a bond between two like atoms of a non-metal or metalloid to those atoms."], "caution": "Some of these results are doubtful; see the notes after them.", "values": {"mean_charges_e": null}, "structure": {"cell": {"a": 8.825, "c": 3.887}, "sites": [["La", "3f", 0.4103, 0, 0], ["La", "3g", 0.7568, 0, 0.5], ["Rh", "1a", 0, 0, 0], ["Zn", "2d", "1/3", "2/3", 0.5]], "relaxed_in": "r²SCAN", "starting_structure": "a calculated one from the Alexandria database"}, "ground_state": {"method": "r²SCAN", "program": "our DFT code", "energy_above_hull_meV_per_atom": 47, "magnetic_order": "ferromagnetic", "kind_of_order_is_decided_in_this_method": false}, "notes_on_the_results": {"notes": ["A run for this analysis departs from the ground state's: a moment differs by 0.34 μB. So one of the two isn't converged, or they are in different states. For that reason its figures, which follow, don't count as the crystal's values.", "Bader charges, in e, as each element's mean: La +0.72, Rh −1.79 and Zn −1.28.", "The atoms' regions have mean volumes, in Å³, of: La 29.0, Rh 27.5 and Zn 30.2.", "The remaining notes are on the crystal's structure and ground state.", "The magnetic order is undecided, since the lowest states are too close to rank with confidence. DFT often gives a metal weak moments that the real one lacks, so this one's may not be real."]}, "run_times": {"this_property": ["Our DFT code, r²SCAN single point with Bader charges, 2 runs (9 atoms, 468 k-points, spin-polarised): 3.6 to 4.3 min each on 16 vCPUs (AMD EPYC)."]}}